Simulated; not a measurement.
{"formula": "Ta2NbO7F", "space_group": "Cmmm", "property": "relaxed structure and formation energy", "method": {"name": "r²SCAN", "program": "dft", "known_error": "On oxides and halides in our tests, it missed measured formation enthalpies by 0.07 eV per atom and volumes by 1% on average. Its competing phases and elements may have used one too. Put on one zero, their energies agreed within 0.13 meV per atom in nine of ten, but about one magnetic run in fifty ended in another state."}, "notes": ["A learned potential took the relaxation's first steps, and DFT finished it. No distortion of lower symmetry was looked for, except any that an order of spins or orbitals brings, so the crystal may be unstable against one.", "The values with spin–orbit coupling rest on a further run, with no atom moved. All the others leave it out.", "The hull is built from a list of measured and predicted phases of these elements, in the same method. Most of those were relaxed by a learned potential and then loosely by DFT, which in a few left the potential's cell as it was.", "In our tests the cohesive energies of 22 transition metals missed by 0.4 eV per atom on average, and a compound carries its elements' errors in proportion.", "A label such as O1 counts that element's sites, in the structure's order.", "The formation energy is relative to bcc Ta, bcc Nb, O₂ molecules and F₂ molecules.", "Our list of phases has no other structure of this formula, so none was compared.", "The gap in r²SCAN is typically 20 to 30% too narrow, by our tests."], "values": {"formation_energy_eV_per_atom": -3.086, "energy_above_hull_meV_per_atom": 11, "cohesive_energy_eV_per_atom": 7.01, "band_gap_eV": 2.28, "gap_is_direct": false, "least_direct_gap_eV": 2.95, "density_g_per_cm3": 7.33, "volume_Å3_per_atom": 12.06, "magnetic_order": "none", "formation_energy_with_spin_orbit_eV_per_atom": -3.082, "band_gap_with_spin_orbit_eV": 2.27, "least_direct_gap_with_spin_orbit_eV": 2.94, "dimensions_of_bonding": 3, "is_polar": false, "nearest_neighbours_Å": {"Nb–O": 1.92, "Ta–O": 1.93, "Ta–F": 2.12}, "neighbours": {"Ta": "6 O (2 at 1.93 and 4 at 2.07 Å) and 1 F at 2.12 Å [TaO₆F pentagonal bipyramid]", "Nb": "6 O (2 at 1.92 and 4 at 2.00 Å) [NbO₆ octahedron, angles 76 to 104°]", "O1": "2 Nb at 1.92 Å (180° apart)", "O2": "2 Ta at 1.93 Å (172° apart)", "O3": "1 Nb at 2.00 Å and 2 Ta at 2.07 Å", "F": "2 Ta at 2.12 Å (180° apart)"}, "shortest_distances_of_other_pairs_Å": {"Ta–Nb": 3.23, "Ta–Ta": 3.41, "Nb–Nb": 3.84}, "lowest_mixture_of_other_formulas": [{"formula": "TaO2F", "space_group": "P3_121", "share_of_atoms": 0.364, "formation_energy_eV_per_atom": -3.283, "structure_is_from": "our own calculations"}, {"formula": "Ta9NbO25", "space_group": "I-4", "share_of_atoms": 0.353, "formation_energy_eV_per_atom": -3.072, "structure_is_by_analogy": true}, {"formula": "Nb2O5", "space_group": "C2/c", "share_of_atoms": 0.283, "formation_energy_eV_per_atom": -2.889, "structure_is_from": "the Materials Project"}], "energy_above_that_mixture_meV_per_atom": 11}, "structure": {"cell": {"a": 6.445, "b": 10.713, "c": 3.842}, "sites": [["Ta", "4i", 0, 0.3019, 0], ["Nb", "2a", 0, 0, 0], ["O", "2d", 0, 0, 0.5], ["O", "4j", 0, 0.3147, 0.5], ["O", "8p", 0.1913, 0.1464, 0], ["F", "2b", 0.5, 0, 0]], "relaxed_in": "r²SCAN", "before_relaxation": {"source": "a calculated one, made by putting other elements into a structure from the Materials Project or the Crystallography Open Database and relaxing it with the learned potential PET-OMat", "space_group": "Cmmm", "cell": {"a": 6.505, "b": 10.851, "c": 3.884}, "sites": [["Ta", "4i", 0, 0.3015, 0], ["Nb", "2a", 0, 0, 0], ["O", "2d", 0, 0, 0.5], ["O", "4j", 0, 0.3133, 0.5], ["O", "8p", 0.1909, 0.1473, 0], ["F", "2b", 0.5, 0, 0]]}}, "notes_on_the_results": {"notes": ["Through its 6 O and 1 F, Ta shares edges with 2 Ta and 1 Nb, and corners with 3 Ta and 2 Nb. Through its 6 O, Nb shares edges with 2 Ta, and corners with 4 Ta and 2 Nb (Nb–O–Nb 180°).", "No moments survive from a start with parallel spins.", "The band gap is indirect, from the zone-boundary point k = (0, 1, 0.5) to the zone-boundary point k = (0, 1, 0). The least direct gap lies at the zone-boundary point k = (0, 1, 0). Here k is in the reciprocal axes of the conventional cell."]}, "run_times": {"relaxation_and_ground_state": ["The learned potential PET-MAD, first guess at the structure, which DFT may not use (11 atoms): 10 s on 4 vCPUs (AMD EPYC).", "r²SCAN single point, 3 runs (11 atoms): from 6 s (54 k-points) to 10 s (288 k-points) on 4 vCPUs (AMD EPYC), summing to 25 s.", "r²SCAN relaxation (11 atoms, 72 k-points, 5 steps): 11 s on 4 vCPUs (AMD EPYC).", "r²SCAN single point with band energies, 2 runs (11 atoms, 72 k-points): 6 s (bands at 14 k-points) and 13 s (bands at 86 k-points) on 4 vCPUs (AMD EPYC).", "r²SCAN+SOC single point with band energies (11 atoms, 54 k-points, bands at 10 k-points): 13 s on 4 vCPUs (AMD EPYC).", "Together these used 5.2 vCPU-minutes."]}}